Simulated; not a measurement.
{"formula": "C30H12F6N2O2S4", "space_group": "P-1", "property": "orbital make-up of the electronic states", "method": {"name": "r²SCAN+rVV10, with Löwdin's projections of the states", "program": "our DFT code", "known_error": "In our tests on 61 crystals, our DFT code and VASP agreed within 0.05 eV on a centre and 1 point on a share nine times in ten, but another choice of orbitals often changes a share by 10 to 60% of itself, and typically moves a centre by 0.1 eV, or by 0.3 for an early metal's d and 0.7 for a metal's p."}, "notes": ["Our DFT code projects the states on free atoms' orbitals, made orthogonal by Löwdin's method, and our own script averages over energy, so counts and shares are approximate.", "A shell's centre is the mean energy of the middle 80% of its filled states, over all its element's atoms, and its marks are the means around their 10% and 90% points. Its count includes its share of the bonds, so a formally empty shell has one too.", "What a shell has below the lowest energy that is counted, as in the 2s bands of N, O and F, is left out, so its count can be short.", "Energies are from the valence-band top, and states are counted down to −12 eV. A shell may have gaps between its marks, so its centre is a mean and needn't be a level. Weight in a distant band can pull a mark far out, and the centre too.", "The shares of the highest filled and the lowest empty state are means over any states that are degenerate with them. Those within 0.3 eV can differ, since a flatter band nearby can outweigh that state.", "The rest of the states lies in shells that aren't named, such as most elements' outer s, or in no orbital, as between the atoms."], "caution": "The crystal's structure or ground state is in some doubt; see the notes after the results.", "structure": {"cell": {"a": 6.393, "b": 7.623, "c": 14.298, "alpha": 77.82, "beta": 81.25, "gamma": 65.77}, "sites": [["C", "2i", 0.0354, 0.1422, 0.2348], ["C", "2i", 0.0423, 0.2917, 0.54], ["C", "2i", 0.0415, 0.3228, 0.191], ["C", "2i", 0.0901, 0.5711, 0.8873], ["C", "2i", 0.0946, 0.9329, 0.8006], ["C", "2i", 0.1308, 0.589, 0.5302], ["C", "2i", 0.1675, 0.3949, 0.5647], ["C", "2i", 0.1812, 0.4044, 0.2237], ["C", "2i", 0.2183, 0.829, 0.8806], ["C", "2i", 0.2168, 0.648, 0.9236], ["C", "2i", 0.2654, 0.6548, 0.5712], ["C", "2i", 0.3333, 0.6152, 0.2266], ["C", "2i", 0.3439, 0.9172, 0.9234], ["C", "2i", 0.4047, 0.51, 0.6377], ["C", "2i", 0.4396, 0.4796, 0.3036], ["H", "2i", 0.0895, 0.4295, 0.9196], ["H", "2i", 0.0996, 0.072, 0.7663], ["H", "2i", 0.13, 0.0601, 0.2974], ["H", "2i", 0.2537, 0.8038, 0.5558], ["H", "2i", 0.3107, 0.5688, 0.9864], ["H", "2i", 0.3612, 0.7483, 0.1993], ["O", "2i", 0.0752, 0.1213, 0.5742], ["N", "2i", 0.1909, 0.5732, 0.1833], ["S", "2i", 0.3557, 0.2864, 0.3192], ["S", "2i", 0.3703, 0.2928, 0.6473], ["F", "2i", 0.2046, 0.0398, 0.983], ["F", "2i", 0.4383, 0.0222, 0.8558], ["F", "2i", 0.4841, 0.2188, 0.025]], "relaxed_in": "r²SCAN+rVV10", "starting_structure": "a measured one from the Crystallography Open Database"}, "values": {"filled_shells": {"C 2p": {"electrons_per_atom": 2.6, "centre_eV": -5.37, "lower_mark_eV": -9.8, "upper_mark_eV": -1.3}, "H 1s": {"electrons_per_atom": 0.7, "centre_eV": -6.2, "lower_mark_eV": -9.9, "upper_mark_eV": -3.4}, "O 2p": {"electrons_per_atom": 4.6, "centre_eV": -3.71, "lower_mark_eV": -6.9, "upper_mark_eV": -1.1}, "N 2p": {"electrons_per_atom": 3.5, "centre_eV": -3.83, "lower_mark_eV": -9.2, "upper_mark_eV": -1.5}, "S 3p": {"electrons_per_atom": 3.7, "centre_eV": -3.88, "lower_mark_eV": -7.8, "upper_mark_eV": -1.4}, "F 2p": {"electrons_per_atom": 5.1, "centre_eV": -6.17, "lower_mark_eV": -9.7, "upper_mark_eV": -4.3}}, "shares_within_0.3_eV_of_the_valence_band_top_percent": {"C 2p": 86, "S 3p": 5, "N 2p": 4, "O 2p": 3, "F 2p": 1, "the rest": 1}, "shares_within_0.3_eV_of_the_conduction_band_bottom_percent": {"C 2p": 55, "O 2p": 27, "S 3p": 15, "the rest": 2}, "shares_of_the_highest_filled_state_percent": {"C 2p": 87, "S 3p": 5, "N 2p": 3, "O 2p": 3, "F 2p": 1, "the rest": 1}, "shares_of_the_lowest_empty_state_percent": {"C 2p": 56, "O 2p": 25, "S 3p": 16, "the rest": 3}}, "ground_state": {"method": "r²SCAN+rVV10", "program": "our DFT code", "energy_above_hull_meV_per_atom": 289, "magnetic_order": "none"}, "notes_on_the_results": {"notes": ["The remaining notes are on the crystal's structure and ground state.", "In our tests on crystals of molecules, so narrow a gap in r²SCAN+rVV10 was typically 25 to 40% narrower than HSE06's, which may itself be too narrow."]}, "run_times": {"this_property": ["Our DFT code, r²SCAN+rVV10 single point with density of states (56 atoms, 60 k-points, 320-point k-mesh for the density of states): 1.9 min on 16 vCPUs (AMD EPYC)."]}}